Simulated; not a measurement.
{"formula": "BaSm2NiO5", "space_group": "Immm", "property": "electronic permittivity and Born charges", "method": {"name": "HSE06 perturbation theory, with the ions held, on the structure from r²SCAN+U (U = 2.4 eV on Ni), in its magnetic order and averaged over that order's domains", "program": "our DFT code", "known_error": "In our tests of HSE06 on 15 magnetic insulators, beside four in which it gave no value or didn't finish, the electronic permittivity was typically 6% from the measured one, and no crystal's mean error was much over 10%, except in two compounds of Eu, whose values were 20 and 51% too high, but no tested crystal had 4f in the core."}, "notes": ["The indices and the reflectance, at normal incidence, hold well below the gap and above the vibrations, and the polarisability is by Clausius and Mossotti's relation. A single permittivity is a mean over directions, and the single index and the reflectance follow from the mean electronic permittivity. The principal indices are listed lowest first, and the birefringence is their spread.", "Tensors have x along a and y in the plane of a and b, and a Born tensor is that of the atom at its site's listed position, with a row for each direction of the field. An element's sites are numbered in the structure's order.", "The structure's stability wasn't tested in HSE06.", "The remaining notes are on the crystal's structure and ground state.", "Sm is calculated as trivalent, with its 4f electrons held in the core, so their moment and levels are left out. Its PAW file is pslibrary's, regenerated with an added f projector that was set by agreement with VASP.", "Sm's empty 4f level may really lie below the conduction band, and narrow the gap.", "In our tests on oxides of divalent Mn or Ni, the gap in r²SCAN with a U was mostly too narrow, by up to 1.8 eV.", "r²SCAN+U can choose the wrong magnetic order, or give one to a crystal that really has none."], "values": {"electronic_permittivity": 4.2, "refractive_index": 2.05, "principal_refractive_indices": [2.032, 2.042, 2.074], "birefringence": 0.041, "reflectance_below_the_gap": 0.118, "electronic_polarisability_Å3_per_formula_unit": 16.0, "electronic_permittivity_tensor": [[4.17, 0, 0], [0, 4.13, 0], [0, 0, 4.3]], "born_charges_e": [{"site": "Ba", "mean": 2.84, "tensor": [[2.78, 0, 0], [0, 3.2, 0], [0, 0, 2.55]]}, {"site": "Sm", "mean": 3.77, "tensor": [[3.69, 0, 0], [0, 3.6, 0], [0, 0, 4.0]]}, {"site": "Ni", "mean": 1.9, "tensor": [[1.86, 0, 0], [0, 1.62, 0], [0, 0, 2.23]]}, {"site": "O1", "mean": -2.33, "tensor": [[-2.52, 0, 0], [0, -1.64, 0], [0, 0, -2.83]]}, {"site": "O2", "mean": -2.49, "tensor": [[-2.38, 0, 0], [0, -2.6, 0.41], [0, 0.47, -2.49]]}]}, "structure": {"cell": {"a": 3.809, "b": 5.869, "c": 11.584}, "sites": [["Ba", "2a", 0, 0, 0], ["Sm", "4j", 0.5, 0, 0.2974], ["Ni", "2c", 0.5, 0.5, 0], ["O", "2d", 0.5, 0, 0.5], ["O", "8l", 0, 0.2409, 0.3538]], "relaxed_in": "r²SCAN+U (U = 2.4 eV on Ni)", "starting_structure": "a measured one from the Crystallography Open Database"}, "ground_state": {"method": "r²SCAN+U", "program": "our DFT code", "energy_above_hull_meV_per_atom": 0, "magnetic_order_without_4f_moments": "antiferromagnetic"}, "run_times": {"this_property": ["Our DFT code, HSE06 single point (18 atoms, 3×3×3 k-mesh, spin-polarised): 3.1 min on 16 vCPUs (AMD EPYC).", "Our DFT code, HSE06 DFPT permittivity and Born charges with their ground state (18 atoms, 3×3×3 k-mesh, spin-polarised): 12 min on 32 vCPUs (AMD EPYC).", "Together these used 7.4 vCPU-hours."]}}